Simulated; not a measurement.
{"formula": "ScCu2Zn9", "space_group": "I4_1/amd", "property": "electric field gradients and quadrupole couplings", "method": {"name": "r²SCAN", "program": "dft", "known_error": "In our tests on 74 crystals, 83 quadrupole couplings of various elements lay typically 10% from the measured ones, and within 25% four times in five, though small ones can be far off."}, "notes": ["The gradients are for atoms at rest. Vzz is the tensor's principal value of largest size. A coupling is the size of eQVzz/h, for the isotope's tabulated quadrupole moment Q (Stone, IAEA, INDC(NDS)-0833, 2021). A site's number counts its element's sites in the structure's order."], "caution": "Some of these results are doubtful; see the notes after them.", "values": {"sites": {"Sc": {"Vzz_1e21_V_per_m2": -0.38, "asymmetry": 0.0, "isotope": "45Sc", "quadrupole_coupling_size_MHz": 2.02, "highest_NQR_line_MHz": 0.434}, "Cu": {"Vzz_1e21_V_per_m2": 1.87, "asymmetry": 0.53, "Vzz_axis": "towards a neighbouring Zn", "isotope": "63Cu", "quadrupole_coupling_size_MHz": 9.95, "highest_NQR_line_MHz": 5.2}, "Zn1": {"Vzz_1e21_V_per_m2": 0.65, "asymmetry": 0.0, "isotope": "67Zn", "quadrupole_coupling_size_MHz": 1.93, "highest_NQR_line_MHz": 0.579}, "Zn2": {"Vzz_1e21_V_per_m2": -2.41, "asymmetry": 0.53, "isotope": "67Zn", "quadrupole_coupling_size_MHz": 7.1, "highest_NQR_line_MHz": 2.03}}}, "structure": {"origin_choice": 2, "cell": {"a": 10.257, "c": 6.544}, "sites": [["Sc", "4a", 0, 0.75, 0.125], ["Cu", "8d", 0, 0, 0.5], ["Zn", "4b", 0, 0.25, 0.375], ["Zn", "32i", 0.1209, 0.0471, 0.1792]], "relaxed_in": "r²SCAN", "starting_structure": "a calculated one from the Alexandria database"}, "ground_state": {"method": "r²SCAN", "program": "dft", "energy_above_hull_meV_per_atom": 3, "magnetic_order": "none"}, "notes_on_the_results": {"notes": ["By Löwdin's projections, Cu's d orbitals hold 9.82 electrons, and dxy + dx²−y² − (dxz + dyz)/2 − dz² is −0.02, with z along the axis of Vzz. These counts move charge from anions to cations, so they compare only between sites with like neighbours, and to about 0.03 electron. A positive imbalance makes Vzz more positive, but uneven p orbitals, which aren't counted, often outweigh it.", "At Sc, Zn1 and Zn2, a coarser mesh of k-points may change the gradient by up to a quarter, or by 0.04 × 10²¹ V/m² where it is small."]}, "run_times": {"this_property": ["r²SCAN single point with electric field gradients, 2 runs (24 atoms): 16 s (256 k-points) and 48 s (640 k-points) on 16 vCPUs.", "r²SCAN single point (24 atoms, 256 k-points): 47 s on 16 vCPUs (Intel Xeon).", "Together these used 30 vCPU-minutes."]}}